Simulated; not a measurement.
{"formula": "Nb2PtSn", "space_group": "P4/mmm", "property": "optical response and colour of a metal", "method": {"name": "r²SCAN", "program": "dft", "known_error": "In our tests on 21 metals, its reflectance near 633 nm missed the measured one by 4 percentage points in the median, but by 19 to 28 in copper, TiN and AuAl₂, and in an earlier test by 38 in VN."}, "notes": ["The spectrum is that of independent particles, without local fields or spin–orbit coupling. The free electrons' damping isn't calculated, but taken as 0.1 eV. The transitions between bands are smeared by 0.1 eV, and their lifetimes, which would smooth peaks and dips, are left out.", "A reflectance is a flat surface's at normal incidence, and the colour is that of its mirror reflection in daylight. They and ε are means over polarisations. The film is free-standing and has that mean ε, and the sunlight is AM1.5G. The sphere is far smaller than the wavelength, and a value for a range is a mean over photon energy.", "The lowest plasmon is taken as the first energy at which ε₁ rises through zero with an ε₂ under 2, or under 5 if that zero is sharp. The strongest peak of energy loss can lie far higher. Over 8 eV ε₁ often grazes zero, so the plasmon can be many eV wide, and another zero could have counted. Its energy hasn't been tested against measurement."], "structure": {"cell": {"a": 3.993, "c": 4.45}, "sites": [["Nb", "2e", 0, 0.5, 0.5], ["Pt", "1a", 0, 0, 0], ["Sn", "1c", 0.5, 0.5, 0]], "relaxed_in": "r²SCAN", "starting_structure": "a calculated one from the Alexandria database"}, "values": {"unscreened_plasma_energy_of_free_electrons_eV": 5.03, "least_unscreened_plasma_energy_over_polarisations_eV": 3.58, "polarisation_of_plasmon_and_onset": "across c", "lowest_plasmon_eV": 20.43, "interband_onset_eV": null, "reflectance_percent": {"450 nm": 45, "550 nm": 56, "633 nm": 58, "650 nm": 58}, "permittivity_at_633_nm": {"ε1": -4.1, "ε2": 19}, "interband_ε2": {"0.5 eV": 89, "0.75 eV": 60, "1 eV": 35, "1.25 eV": 33, "1.5 eV": 26, "2 eV": 19, "3 eV": 12, "5 eV": 12}, "plasmonic_quality_−ε1/ε2_at_633_nm": 0.22, "colour_CIELAB": {"L*": 79, "a*": -1, "b*": 11, "C*": 11}, "sunlight_absorbed_by_an_opaque_piece_percent": 38, "daylight_through_a_10_nm_film_percent": 27, "width_of_hyperbolic_range_eV": 0.0, "absorption_of_a_small_sphere_in_water_um2_per_um3": {"400 to 700 nm": 17, "700 to 1350 nm": 4.3}, "mean_interband_ε2_from_800_to_2500_nm": 46}, "ground_state": {"method": "r²SCAN", "program": "dft", "energy_above_hull_meV_per_atom": 72, "magnetic_order": "none"}, "notes_on_the_results": {"notes": ["The free electrons' plasma energy is 5.03 eV (5.6 across c and 3.6 along c). The plasmon is given for light polarised across c, where the crystal conducts best. That polarisation's ε₁ first rises through zero at 2.68 eV, but with an ε₂ of 12 that is too damped to count as a plasmon. The lowest zero that is sharp, or has little loss, is the plasmon at 20.43 eV.", "Up to 8 eV, the mean ε₂ of the transitions between bands has a local peak of 15 at 4.4 eV. For light polarised across c, the ε₂ of the transitions between bands is already over 1 at 0.3 eV, the lowest energy that is looked at, so no onset is given. A clear window, in which it stays under 1 just above the plasmon, is looked for only where the plasmon lies under 5 eV.", "At 633 nm, depending on the polarisation, it reflects 59% across c and 55% along c, a contrast of 3 points by the unrounded values.", "Between 0.5 and 5 eV, a small sphere of it in water absorbs with its most prominent peak at 3.52 eV, where its cross-section for each volume is 29 μm² per μm³ and ε is −0.19 + 9.2i for the polarisation that absorbs most. The sphere's plasmon needs ε₁ near −3.5 and a small ε₂.", "From 4.77 eV to 6.00 eV, ε₁ is negative for one polarisation and positive for another, and that is the widest of several such stretches. But to count as hyperbolic it has to be larger in size than ε₂ in both, and no such range is 0.05 eV wide. Within that stretch it comes nearest at 5.71 eV, where ε is −6.0 + 13i across c and 6.7 + 14i along c."]}, "run_times": {"this_property": ["r²SCAN single point with independent-particle optics (4 atoms, 810 k-points, 405-point k-mesh for the optics, 67 bands, k·p interpolation between the k-points): 28 s on 4 vCPUs (AMD EPYC)."]}}